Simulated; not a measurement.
{"formula": "Ag3CuF8", "space_group": "C222", "property": "phonon spectrum", "method": {"name": "harmonic phonons by finite displacements in r²SCAN", "program": "Our DFT code for the forces and phonopy 4.13 for the interpolation, with our own scripts for the force constants and sums", "known_error": "In our tests of r²SCAN, 11 of 136 crystals with a measured structure had an imaginary mode, and in 7 crystals whose lowest mode was at 20i to 73i cm⁻¹, VASP's lay within 9 cm⁻¹ of it."}, "notes": ["Its magnetic state has less symmetry than its space group, as has any distortion that comes with it, which can split modes, and where it makes two kinds of one named point, the softer is listed.", "The electrons are smeared by 0.15 eV, which weakens any anomaly that comes from the Fermi surface.", "The zone's boundary is listed only where a wave doubles the cell.", "r²SCAN can invent an imaginary mode in a magnetic metal: in our test it gave a stable ferromagnet (hcp Co) a large one, in two programs.", "The k-points can move a metal's low modes far: in our tests a denser mesh raised one by half in one metal, and made a large imaginary one real in another.", "The spectrum is that of this magnetic state, and weak moments that the real metal lacks could hide an instability.", "A negative frequency is an imaginary one.", "Wavevectors q are in the reciprocal axes of the conventional cell. After ≡ comes the shortest equivalent one.", "The remaining notes are on the crystal's structure and ground state.", "Without a U, r²SCAN can turn an insulating oxide or halide with moments into a metal.", "r²SCAN can give a metal moments that are too large, or that the real one lacks, and can choose the wrong order."], "caution": "Some of these results are doubtful; see the notes after them.", "values": {"has_imaginary_modes": null, "highest_frequency_cm-1": 498, "optical_frequencies_at_gamma_cm-1": [29, 55, 74, 92, 98, 99, 105, 128, 138, 150, 170, 185, 188, 189, 193, 196, 197, 222, 225, 228, 231, 277, 280, 302, 313, 392, 396, 406, 425, 443, 446, 453, 482], "frequencies_at_zone_boundary_cm-1": {"q = (1, 0, 0) ≡ (0, 1, 0)": [-10, 30, 35, 40, 74, 76, 78, 87, 96, 117, 122, 128, 147, 178, 180, 186, 193, 198, 201, 207, 223, 231, 232, 233, 267, 279, 302, 314, 393, 395, 406, 425, 442, 446, 454, 482], "q = (1/2, 1/2, 0)": [23, 33, 58, 70, 76, 82, 102, 108, 111, 125, 129, 134, 147, 161, 172, 177, 178, 195, 195, 203, 204, 228, 231, 232, 258, 320, 367, 368, 389, 399, 402, 410, 411, 416, 471, 472], "q = (0, 0, 1/2)": [29, 42, 45, 64, 72, 91, 112, 115, 129, 136, 136, 137, 140, 142, 149, 154, 175, 178, 194, 207, 208, 215, 217, 261, 294, 303, 365, 365, 375, 389, 401, 407, 413, 440, 443, 498], "q = (1/2, 1/2, 1/2)": [35, 55, 60, 63, 82, 82, 93, 96, 123, 134, 138, 138, 143, 152, 155, 166, 174, 185, 201, 203, 210, 237, 237, 272, 303, 311, 312, 319, 385, 389, 403, 423, 443, 443, 455, 481], "q = (1, 0, 1/2) ≡ (0, 1, 1/2)": [43, 62, 63, 69, 71, 79, 93, 106, 126, 132, 138, 144, 144, 156, 160, 164, 182, 192, 195, 196, 206, 211, 229, 246, 294, 304, 365, 366, 375, 389, 405, 406, 413, 439, 443, 495]}, "dispersion_cm-1": {"(ζ, 0, 0)": {"ζ = 0": [0, 0, 0, 29, 55, 74, 92, 98, 99, 105, 128, 138, 150, 170, 185, 188, 189, 193, 196, 197, 222, 225, 228, 231, 277, 280, 301, 313, 392, 396, 406, 425, 443, 446, 453, 482], "ζ = 1/2*": [32, 33, 52, 74, 77, 80, 96, 106, 116, 126, 129, 137, 145, 160, 174, 176, 179, 187, 200, 202, 206, 225, 229, 236, 258, 320, 367, 368, 390, 399, 402, 410, 411, 416, 471, 472], "ζ = 1": [-10, 30, 35, 40, 74, 76, 78, 87, 96, 117, 122, 128, 147, 178, 180, 186, 193, 198, 201, 207, 223, 231, 232, 233, 267, 279, 302, 314, 393, 395, 406, 425, 442, 446, 454, 482]}, "(0, ζ, 0)": {"ζ = 0": [0, 0, 0, 29, 55, 74, 92, 98, 99, 105, 128, 138, 150, 170, 185, 188, 189, 193, 196, 197, 222, 225, 228, 231, 277, 280, 301, 313, 392, 396, 406, 425, 443, 446, 453, 482], "ζ = 1/2*": [-8, 16, 34, 45, 48, 73, 89, 94, 100, 110, 123, 135, 149, 173, 181, 186, 192, 197, 200, 204, 222, 224, 232, 233, 273, 280, 302, 314, 392, 396, 406, 425, 443, 446, 454, 482], "ζ = 1": [-10, 30, 35, 40, 74, 76, 78, 87, 96, 117, 122, 128, 147, 178, 180, 186, 193, 198, 201, 207, 223, 231, 232, 233, 267, 279, 302, 314, 393, 395, 406, 425, 442, 446, 454, 482]}, "(0, 0, ζ)": {"ζ = 0": [0, 0, 0, 29, 55, 74, 92, 98, 99, 105, 128, 138, 150, 170, 185, 188, 189, 193, 196, 197, 222, 225, 228, 231, 277, 280, 301, 313, 392, 396, 406, 425, 443, 446, 453, 482], "ζ = 1/4*": [15, 22, 45, 70, 73, 80, 94, 99, 106, 112, 124, 141, 143, 163, 169, 174, 182, 184, 201, 203, 213, 218, 224, 253, 270, 308, 319, 337, 387, 389, 409, 426, 433, 433, 448, 491], "ζ = 1/2": [29, 42, 45, 64, 72, 91, 112, 115, 129, 136, 136, 137, 140, 142, 149, 154, 175, 178, 194, 207, 208, 215, 217, 261, 294, 303, 365, 365, 375, 389, 401, 407, 413, 440, 443, 498]}}, "density_of_states": {"bin_width_cm-1": 25, "percent_of_modes": [1, 5, 6, 8, 7, 9, 7, 9, 8, 5, 3, 1, 4, 2, 2, 6, 7, 5, 3, 3], "percent_imaginary": "<0.1"}, "mean_frequency_cm-1": null, "zero_point_energy_meV_per_atom": null, "vibrational_entropy_J_per_K_mol_atoms": null, "isochoric_heat_capacity_J_per_K_mol_atoms": null}, "structure": {"cell": {"a": 5.535, "b": 11.274, "c": 6.088}, "sites": [["Ag", "2a", 0, 0, 0], ["Ag", "4k", 0.25, 0.25, 0.7459], ["Cu", "2d", 0, 0, 0.5], ["F", "4g", 0, 0.2208, 0], ["F", "4h", 0, 0.1889, 0.5], ["F", "8l", 0.235, 0.0093, 0.7276]], "relaxed_in": "r²SCAN", "starting_structure": "a calculated one from the Alexandria database"}, "ground_state": {"method": "r²SCAN", "program": "our DFT code", "energy_above_hull_meV_per_atom": 90, "magnetic_order": "antiferromagnetic"}, "notes_on_the_results": {"notes": ["The force constants are from frozen waves at 8 distinct wavevectors, on a superlattice that is at least 11 Å across. The softest waves were calculated again with more k-points. One more wave was calculated, where the interpolation was imaginary.", "It isn't settled whether any mode is imaginary. The lowest calculated mode is 10i cm⁻¹ at the zone-boundary point q = (1, 0, 0) ≡ (0, 1, 0). That mode's stiffness is within the calculation's noise of zero. It has 72% of its kinetic energy on Ag and 27% on F, and moves the atoms mostly along a.", "The sums over the modes don't count as values, since they need every mode to be real, which is in doubt. With every imaginary mode taken as a real one of the same size, the sums over the zone give a mean frequency of 223 cm⁻¹, a zero-point energy of 41.5 meV per atom, and at 298 K an entropy of 30.1 and a heat capacity of 22.1 J/(K·mol of atoms). The lowest gap in the spectrum runs from 368 to 375 cm⁻¹.", "It's calculated as a metal, without LO–TO splitting, so if the real crystal has a gap, the top of each band of modes may be too low.", "The forces are those of its calculated antiferromagnetic order at 0 K.", "The dispersion's lines are in the reciprocal axes of the conventional cell, and run from Γ up to the wave that doubles the primitive cell. A point with * is interpolated, which is least sure for the lowest branches, and can make a real mode imaginary. The moments make some equivalent directions unlike. Each line is only one of those, and its indices don't say which. Here the interpolation may well make the lowest modes too soft.", "The remaining notes are on the crystal's structure and ground state.", "The crystal lies 90 meV per atom above another structure of this formula, one built by analogy with a form of CeAg₃F₈, in space group R-3m.", "In its magnetic order, a distortion strains the crystal by up to 0.8% and shifts atoms by up to 0.03 Å, which is averaged out in the structure that is given."]}, "run_times": {"this_property": ["Our DFT code, r²SCAN single point, 277 runs (spin-polarised): from 31 s (24 atoms, 192 k-points) to 13 min (72 atoms, 56 k-points) on 16 vCPUs, summing to 15 h.", "Our DFT code, r²SCAN single point, 48 runs (48 atoms, 240 k-points, spin-polarised): 2.1 to 12 min each on 32 vCPUs, summing to 3.8 h.", "phonopy, phonon spectrum and thermal properties from given force constants (12 atoms): 2 s on 4 vCPUs (AMD EPYC).", "phonopy, phonon density of states from given force constants (12 atoms): 1 s on 4 vCPUs (AMD EPYC).", "phonopy, phonon dispersion from given force constants (12 atoms): 1 s on 4 vCPUs (AMD EPYC).", "Together these used 371 vCPU-hours."]}}